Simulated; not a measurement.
{"formula": "CaYPd5P2", "space_group": "P4/mmm", "property": "Bader charges", "method": {"name": "r²SCAN, with Bader's analysis of the density", "program": "our DFT code", "known_error": "In our tests on over 100 crystals, our DFT code's and VASP's mean charges of an element differed by 0.01 e in the median, and by about 0.3 e at most, in perchlorates, where our DFT code's match a calculation with all the electrons."}, "notes": ["Sites are numbered by element in the order of the structure's list, and are given only where an element's atoms differ by 0.05 e or more.", "A Bader charge is not an oxidation state: in a salt it's usually smaller, and in an alloy it also counts how the atoms share the space.", "Our own script averages the atoms' charges, and gives any maximum of the density on a bond between two like atoms of a non-metal or metalloid to those atoms.", "Electrons between the atoms, as in an electride, count as an atom's unless the density has a maximum there."], "structure": {"cell": {"a": 4.15, "c": 8.719}, "sites": [["Ca", "1a", 0, 0, 0], ["Y", "1b", 0, 0, 0.5], ["Pd", "1c", 0.5, 0.5, 0], ["Pd", "4i", 0, 0.5, 0.2398], ["P", "2h", 0.5, 0.5, 0.3725]], "relaxed_in": "r²SCAN", "starting_structure": "a calculated one from the Alexandria database"}, "values": {"mean_charges_e": {"Ca": 1.34, "Y": 1.85, "Pd": -0.47, "P": -0.41}, "charges_of_unlike_sites_e": {"Pd1": -0.54, "Pd2": -0.46}, "mean_basin_volumes_Å3": {"Ca": 11.7, "Y": 14.4, "Pd": 18.6, "P": 15.5}}, "ground_state": {"method": "r²SCAN", "program": "our DFT code", "energy_above_hull_meV_per_atom": 60, "magnetic_order": "none"}, "run_times": {"this_property": ["Our DFT code, r²SCAN single point with Bader charges (9 atoms, 576 k-points): 23 s on 4 vCPUs (AMD EPYC)."]}}